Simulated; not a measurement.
{"formula": "InBi", "space_group": "P4/nmm", "property": "vacancy", "of": {"defect": "In vacancy", "ends_as": "Bi on In's site beside a vacancy of Bi", "charge": 0}, "method": {"name": "r²SCAN+rVV10 supercell, relaxed in a fixed cell", "program": "dft", "known_error": "In 25 pure metals the vacancy's energy was 0.3 eV from the measured one on average and up to 1.1 eV off; no alloy or metallic compound was checked, and of magnetic compounds only two oxides, whose O vacancies were 0.3 and 0.9 eV too high."}, "notes": ["It is in a supercell of 48 atoms that repeats every 9.7 Å.", "Its cell was run without spin, so no moment was looked for.", "In the compound the chemical potential of In is at most its element's, and wherever it is lower, the vacancy costs less by as much.", "The values leave out spin–orbit coupling.", "The remaining notes are on the crystal's structure and ground state.", "A real form can lie above another if it is made at high pressure or temperature. DFT can also misrank two forms, as r²SCAN puts rutile above anatase, and hcp Co above bcc."], "caution": "The crystal's structure or ground state is in some doubt; see the notes after the results.", "structure": {"origin_choice": 2, "cell": {"a": 4.863, "c": 5.157}, "sites": [["In", "2a", 0.75, 0.25, 0], ["Bi", "2c", 0.25, 0.25, 0.3667]], "relaxed_in": "r²SCAN+rVV10", "starting_structure": "a measured one from the Crystallography Open Database"}, "values": {"formation_energy_with_its_atom_put_in_its_element_eV": 1.07, "the_same_with_no_atom_moved_eV": 1.49, "element_as": "fcc In (space group Fm-3m)", "change_of_net_moment_muB": null}, "ground_state": {"method": "r²SCAN+rVV10", "program": "dft", "energy_above_hull_meV_per_atom": 12, "magnetic_order": "none"}, "notes_on_the_results": {"notes": ["Relaxing moves the nearest atoms: 4 Bi by between 2.51 Å inwards and 0.04 Å outwards; 4 In by 0.04 Å outwards on average. One Bi atom moves into the empty site and leaves its own, so the defect is an antisite beside a vacancy of Bi. The distances that shorten by 0.4 Å or more, to under 3.6 Å, are 2 Bi–Bi from 5.11 to 3.19 Å and 1 Bi–Bi from 4.86 to 3.24 Å.", "A learned potential (PET-OMat) gave DFT its first guess. It also pushed the atoms around this vacancy to look for other minima, and the lowest that it reached in that way led DFT to the form that counts. Such a search can miss a still lower one. Also relaxed: the same site from its first guess, 0.24 eV higher (its largest move is In's 0.14 Å).", "The remaining notes are on the crystal's structure and ground state.", "Its cell's c ends 8% longer than in the measured structure from which it began, which is beyond the usual error.", "The crystal lies 12 meV per atom above another structure of this formula, one from the Materials Project in space group F-43m.", "Spin–orbit coupling takes the ground state's density of states at the Fermi level from 0.23 to 0.16 per eV per atom."]}, "run_times": {"this_property": ["The learned potential PET-OMat, relaxations of a supercell with a vacancy (47 atoms, 1 defect position): 31 s on 16 vCPUs (Intel Xeon).", "r²SCAN+rVV10 relaxation in a fixed cell, 3 runs (18 k-points): from 34 s (47 atoms, 4 steps) to 61 s (47 atoms, 6 steps) on 16 vCPUs (AMD EPYC), summing to 2.5 min.", "r²SCAN+rVV10 single point, 2 runs (4 atoms): 6 s (6×6×6 k-mesh) and 11 s (1,200 k-points) on 4 vCPUs (AMD EPYC).", "r²SCAN+rVV10 single point, 2 runs (47 atoms): 24 s (18 k-points) and 2.1 min (100 k-points) on 16 vCPUs (AMD EPYC).", "Together these used 90 vCPU-minutes.", "Its runs, timed or not, include those on the perfect crystal, but not any shared ones behind its element's energy."]}}